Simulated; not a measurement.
{"formula": "Na2Ag2HfSe4", "space_group": "C2/m", "property": "refractive index and optical absorption", "method": {"name": "r²SCAN by independent particles, moved to HSE06's gap, without excitons, local fields, phonons or spin–orbit coupling", "program": "dft", "known_error": "In our tests on 54 crystals with direct gaps over 1.2 eV, it missed the refractive index measured below the gap by 3% on average, while Abbe numbers were about a quarter too high, and absorption near the edge was often only half the measured."}, "notes": ["The onsets share the error of HSE06's gap. In our tests on nine compounds of Cu with an early transition metal, HSE06 was usually too wide, by 0.3 eV on average, and in two such oxides of Ag it was within 0.25.", "The remaining notes are on the crystal's structure and ground state.", "r²SCAN puts Cu's and Ag's filled d levels too high, so such a compound's gap is typically 0.6 to 1.1 eV too narrow, and can close."], "caution": "Some of these results are doubtful; see the notes after them.", "values": {"refractive_index_at_long_wavelengths": 2.74, "electronic_permittivity": 7.51, "refractive_index_at_589_nm": 3.14, "refractive_index_at_589_nm_by_polarisation": {"perpendicular to the ab plane": 2.8, "along b": 3.04, "along a": 3.54}, "birefringence_at_long_wavelengths": 0.374, "birefringence_at_589_nm": 0.739, "abbe_number": null, "onset_of_direct_absorption_at_1_per_μm_eV": 1.26, "onset_above_band_gap_eV": 0.14, "onset_of_direct_absorption_at_10_per_μm_eV": 2.47, "direct_absorption_at_589_nm_per_μm": 3.6, "efficiency_of_an_ideal_solar_cell_0.5_μm_thick_by_direct_absorption_percent": 27.3}, "structure": {"cell": {"a": 15.444, "b": 3.983, "c": 7.71, "beta": 117.86}, "sites": [["Na", "4i", 0.1508, 0, 0.554], ["Ag", "4i", 0.3214, 0, 0.0463], ["Hf", "2a", 0, 0, 0], ["Se", "4i", 0.1987, 0, 0.2128], ["Se", "4i", 0.49, 0, 0.748]], "relaxed_in": "r²SCAN", "starting_structure": "a calculated one from the Alexandria database"}, "ground_state": {"method": "r²SCAN", "program": "dft", "energy_above_hull_meV_per_atom": 73, "magnetic_order": "none"}, "notes_on_the_results": {"notes": ["Every transition is moved up by 0.45 eV, which makes the least direct gap 1.12 eV, as in HSE06. That is also its band gap.", "The transition across r²SCAN's least direct gap, at Γ, is weak: its Kane energy 2|p|²/m is 0.19 eV, as a mean over polarisations. The first transition at that point whose mean Kane energy is 1 eV or more lies 1.18 eV higher.", "Some polarisation reaches 1 per μm at 1.15 eV, and at 1.82 eV all of them do, a spread of 0.67 eV. The first polarisation lies along b and the last at 12° from c, 90° apart.", "Up to 8 eV, the mean ε₂, smoothed by 0.1 eV, has peaks of 8.7 at 3.2 eV and 7.7 at 5.8 eV.", "Light of 589 nm lies above the direct gap, so the index there is the real part of a complex one, which we haven't tested and which can change fast with the wavelength. The mean index rises by 0.5045 from 656 to 486 nm, for an Abbe number of 4.2, which doesn't count, since the crystal absorbs at or near those wavelengths.", "Sunlight (AM1.5G) offers 43.6 mA/cm² above the band gap of 1.12 eV, of which a film 500 nm thick on a mirror, with no reflection at its front, absorbs 35.9. With only the radiative loss of a perfect absorber with that gap, a film's efficiency would be 27.3%."]}, "run_times": {"this_property": ["HSE06 single point with band energies (9 atoms, 80 k-points, bands at 2 k-points): 16 s on 16 vCPUs (AMD EPYC).", "HSE06 single point (9 atoms, 80 k-points): 14 s on 16 vCPUs (AMD EPYC).", "r²SCAN single point with independent-particle optics (9 atoms, 200 k-points, 100-point k-mesh for the optics, 118 bands, k·p interpolation between the k-points): 2.3 min on 4 vCPUs (Intel Xeon).", "r²SCAN single point with independent-particle optics (9 atoms, 200 k-points, 1 k-point for the optics, 19 empty bands): 68 s on 4 vCPUs (Intel Xeon).", "Together these used 22 vCPU-minutes."]}}